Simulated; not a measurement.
{"material": "A free film of zinc blende (F-43m) AlN with (110) faces, 10 layers of cations thick, in a 2×2 cell, at its crystal's own lattice, with 3 × (HF taken up) on each face of the cell", "series": ["A free film of zinc blende (F-43m) AlN with (110) faces, 10 layers of cations thick, in a 2×2 cell, at its crystal's own lattice, with both faces ended alike. What changes is the ending.", "A free film of a compound in the phase zinc blende (F-43m) with (110) faces, 10 layers of cations thick, in a 2×2 cell, at its crystal's own lattice, with 3 × (HF taken up) on each face of the cell. What changes is the compound."], "method": "Plane-wave PAW DFT in VASP 6.6.1, with static nuclei and a 600 eV cutoff, on a neutral periodic film of Al40N40F6H6 with 14 Å of vacuum and a dipole correction. It was cut from the crystal's r²SCAN+rVV10 structure (indexed on a cell of 4.362, 4.362 and 4.362 Å at 90.0°, 90.0° and 90.0°), with a face of 6.169 × 8.725 Å at 90.0°. Energies are on a 2×1 k-mesh that is shifted off Γ. Levels are on a 2×2 one with Γ, which can miss a band's edge, and so are HSE06's energies, as differences from r²SCAN+rVV10's. One-shot HSE06 is HSE06's energy and levels on r²SCAN+rVV10's orbitals, without self-consistency. There is no vibrational energy, substrate or electrode. The learned potential PET-MAD, with an electrostatic term of ours, relaxed 543 arrangements of a face on 1 cut of the crystal, with the inside held, and then 30 whole films. It also relaxed 1 start made from the forms that like films take at another thickness or strain, in a smaller cell or in a like compound. With steps from PET-MAD, r²SCAN+rVV10 relaxed 3 structures, and this is the lowest that keeps the phase. The others ended +0.14 and +0.28 eV from it. No larger cell was searched, and no other phase unless this film or a like one fell into it. Its cations were cut only as they can be in the face's smallest cell. Every atom was free, with no symmetry. The other functionals' values are single points on that structure and on its crystal's. By our own marks, a film keeps its phase if at most a twentieth of its middle layers' bonds break, as few are new, and as vectors they lie within 0.35 Å of the crystal's on average. A bond that moves by over 1.2 Å counts as broken.", "known_errors": ["We have no measured energy for this sort of ending.", "The crystals' ionisation energies in HSE06, one-shot or self-consistent, against 9 from photoemission on oxides and GaN: 7% off on average (our mark is 10%), and 3 are too large in size; the changes between them are 71% off (mark 50%), and 24 of 27 go the right way. This missed our marks.", "A search with twice the effort, from another seed, found a lower form, by over 0.02 J/m², in 3 of 34 films with an ending or moved ions that keep their phase. The largest gain was 0.09 J/m², or 8% of their mean surface energy.", "The records give the forms so found, but a film with no such start may have missed as much.", "With hydrogen on the faces, the levels depend on which of several nearly tied arrangements is lowest. In 33 of our first 94 watered films with several forms, those within 0.1 eV of each other differed by over 0.5 eV in the vacuum's step, and by up to 1.9 eV, or 30% of an ionisation energy.", "In PBEsol, Quantum ESPRESSO's energies for each area differ from VASP's by 1.1% on average, in 82 of our bare films.", "On average over the 39 of our bare AlN films that had both, one-shot HSE06 differs from self-consistent HSE06 by 0.2% in the energy for each area, +0.12 eV (+1.9%) in the ionisation energy and +0.01 eV (+0.3%) in the gap."], "thickness_at_the_crystal's_density_nm": 1.54, "r²SCAN+rVV10_phase": "Of the 96 bonds that its middle has as cut, it has broken 0, and it has made 0 new. As vectors they lie 0.01 Å from the crystal's. The coordination there is 4.0. So it keeps its phase.", "energies": {"about": "The film's energy over that of its crystal and the gases, for the area of its two faces, so it's their mean. The cell takes up 6 HF, as free molecules at 0 K.", "surface_energy_J_per_m2": {"r²SCAN+rVV10": -0.362, "r²SCAN": -0.488, "PBEsol": -0.358, "LDA": -0.48, "one-shot HSE06": -0.399}, "the_compound's_usual_phase": "wurtzite (P6₃mc)", "the_film's_energy_over_that_phase's_crystal_and_the_gases_meV_per_cation": {"r²SCAN+rVV10": -13.1, "r²SCAN": -33.9, "PBEsol": -15.4, "LDA": -35.3, "one-shot HSE06": -15.7}, "its_own_crystal's_part_of_that_meV_per_cation": {"r²SCAN+rVV10": 47.6, "r²SCAN": 48.1, "PBEsol": 44.7, "LDA": 45.3, "one-shot HSE06": 51.4}, "coverage": "5.57 × (HF taken up) per nm²", "energy_of_the_change_from_the_bare_film_eV": {"for": "each (HF taken up)", "r²SCAN+rVV10": -3.483, "r²SCAN": -3.4, "PBEsol": -3.155, "LDA": -3.443, "one-shot HSE06": -3.203, "methods_agree_on_the_sign": "yes"}}, "r²SCAN+rVV10_stress": {"about": "The film's stress beyond its crystal's, as the mean of its two faces. It's positive where a face would shrink, and x is along the cell's first axis.", "surface_stress_N_per_m": {"xx": -1.4, "yy": -0.68, "xy": 0.03}}, "levels_eV": {"the_top's_vacuum_over_the_bottom's": {"r²SCAN+rVV10": 0.0, "r²SCAN": 0.0, "PBEsol": 0.0, "LDA": 0.0}, "about_the_edges": "Against the vacuum beside each face. The film's own edges are its last filled and first empty levels, wherever in the film they lie. The crystal's edges are those of the bulk, placed by the mean potential at the middle layers' cations, so they leave out surface states and confinement.", "the_film's_own_edges": {"r²SCAN+rVV10": {"top": {"ionisation_energy": 7.02, "electron_affinity": 3.9}, "bottom": {"ionisation_energy": 7.02, "electron_affinity": 3.9}, "gap": 3.12}, "one-shot HSE06": {"top": {"ionisation_energy": 7.66, "electron_affinity": 3.83}, "bottom": {"ionisation_energy": 7.66, "electron_affinity": 3.83}, "gap": 3.83}}, "the_crystal's_edges": {"r²SCAN+rVV10": {"top": {"ionisation_energy": 7.99, "electron_affinity": 4.1}, "bottom": {"ionisation_energy": 7.99, "electron_affinity": 4.11}, "gap": 3.89}, "one-shot HSE06": {"top": {"ionisation_energy": 8.56, "electron_affinity": 4.09}, "bottom": {"ionisation_energy": 8.56, "electron_affinity": 4.09}, "gap": 4.47}}, "change_in_the_crystal's_ionisation_energy_from_the_bare_film_as_the_faces'_mean": {"r²SCAN+rVV10": 1.56, "one-shot HSE06": 1.56, "methods_agree_on_the_sign": "yes"}}, "r²SCAN+rVV10_structure": {"about": "Coordinations are Hoppe's effective ones, with their weighted bond lengths. An anion's charge is Bader's, with its hydrogens'. A face's anions are those down to 1.2 Å under its outer layer of cations.", "space_group_within_0.05_A": "P1", "its_cut_leaves_two_like_faces": true, "the_crystal": {"coordination": 4.0, "bond_A": 1.889, "bader_charge_e": 2.41, "anions": ["4 N on 4 cations at 1.89 Å, -2.41 e"]}, "layers_of_cations_from_the_top": {"coordination": [3.6, 4.0, 4.0, 4.0, 4.0, 4.0, 4.0, 4.0, 4.0, 3.6], "bond_A": [1.803, 1.884, 1.891, 1.889, 1.889, 1.889, 1.889, 1.891, 1.884, 1.803], "bader_charge_e": [2.42, 2.41, 2.41, 2.41, 2.41, 2.41, 2.41, 2.41, 2.41, 2.42]}, "spacings_between_them_A": [1.508, 1.547, 1.541, 1.542, 1.542, 1.542, 1.541, 1.547, 1.508], "their_changes_from_the_crystal's_percent": [-2.2, 0.3, -0.1, 0.0, 0.0, 0.0, -0.1, 0.3, -2.2], "each_face's_anions_and_any_foreign_ones_inside": {"top": ["3 F on 1 cation at 1.67 Å, -0.86 e", "1 N on 3 cations at 1.79 Å, -2.31 e", "3 NH on 3 cations at 1.89 Å, -1.60 e"], "bottom": ["3 F on 1 cation at 1.67 Å, -0.86 e", "1 N on 3 cations at 1.79 Å, -2.31 e", "3 NH on 3 cations at 1.89 Å, -1.60 e"]}, "cell_A": [[6.169, 0.0, 0.0], [0.0, 8.725, 0.0], [0.0, 0.0, 30.7]], "fractional_positions": {"F": "0.2365 0.8638 0.7717; 0.7656 0.8635 0.7714; 0.7623 0.3753 0.7686; 0.5118 0.1252 0.2314; 0.5156 0.6133 0.2286; 0.9863 0.6138 0.2283", "H": "0.5133 0.5658 0.7527; 0.0020 0.0580 0.7518; 0.9880 0.5638 0.7517; 0.7380 0.3139 0.2483; 0.7516 0.8079 0.2482; 0.2631 0.3158 0.2473", "Al": "0.2502 0.7549 0.7275; 0.7518 0.7553 0.7270; 0.7435 0.2490 0.7268; 0.2590 0.2281 0.7190; 0.5034 0.0007 0.6771; 0.5032 0.4984 0.6759; 0.9980 0.4996 0.6755; 0.9991 0.9959 0.6754; 0.2514 0.7502 0.6259; 0.7497 0.2494 0.6259; 0.7505 0.7494 0.6256; 0.2522 0.2488 0.6249; 0.5014 0.4999 0.5755; 0.0010 0.9994 0.5754; 0.0005 0.5000 0.5753; 0.5009 0.9994 0.5752; 0.2507 0.7496 0.5252; 0.7506 0.2496 0.5252; 0.7510 0.7497 0.5250; 0.2511 0.2496 0.5250; 0.0010 0.9996 0.4750; 0.5010 0.4996 0.4750; 0.0007 0.4995 0.4748; 0.5006 0.9996 0.4747; 0.2508 0.7493 0.4248; 0.7504 0.2500 0.4247; 0.7509 0.7494 0.4246; 0.2513 0.2498 0.4246; 0.0020 0.9987 0.3751; 0.5003 0.4993 0.3744; 0.0012 0.5001 0.3741; 0.4995 0.9994 0.3741; 0.7489 0.7459 0.3246; 0.7478 0.2496 0.3245; 0.2529 0.2484 0.3241; 0.2532 0.7506 0.3229; 0.0088 0.9780 0.2809; 0.4932 0.9990 0.2732; 0.5017 0.5053 0.2730; 0.0001 0.5050 0.2725", "N": "0.9995 0.1299 0.7252; 0.5010 0.6314 0.7250; 0.0011 0.6304 0.7242; 0.5053 0.1317 0.7235; 0.2511 0.8745 0.6763; 0.2484 0.3768 0.6762; 0.7510 0.8735 0.6758; 0.7523 0.3756 0.6757; 0.0013 0.1247 0.6259; 0.5005 0.6243 0.6259; 0.0013 0.6253 0.6255; 0.5008 0.1237 0.6251; 0.2508 0.8744 0.5755; 0.7510 0.3746 0.5754; 0.2509 0.3752 0.5753; 0.7510 0.8744 0.5753; 0.0009 0.1247 0.5252; 0.5009 0.6247 0.5252; 0.0008 0.6245 0.5250; 0.5008 0.1245 0.5249; 0.2507 0.8745 0.4751; 0.7508 0.3745 0.4750; 0.2509 0.3747 0.4748; 0.7509 0.8747 0.4748; 0.0008 0.1251 0.4247; 0.5009 0.6243 0.4247; 0.0007 0.6243 0.4246; 0.5009 0.1246 0.4245; 0.2506 0.8737 0.3749; 0.7511 0.3752 0.3745; 0.2503 0.3742 0.3741; 0.7512 0.8746 0.3741; 0.5021 0.1256 0.3243; 0.5009 0.6234 0.3242; 0.0009 0.6245 0.3238; 0.9983 0.1267 0.3237; 0.2551 0.8815 0.2765; 0.7510 0.3803 0.2758; 0.2508 0.3814 0.2750; 0.7492 0.8798 0.2748"}}, "run_times": ["a crystal's r²SCAN+rVV10 relaxation in VASP, with steps from PET-MAD, 2 runs (2 to 4 atoms): 86 to 162 s each on 8 vCPUs (AMD EPYC).", "a search of the faces with the learned potential PET-MAD, 5 runs (20 to 92 atoms): 178 to 429 s each on 16 vCPUs (AMD EPYC, Intel Xeon).", "a film's r²SCAN+rVV10 relaxation in VASP, with steps from PET-MAD (20 atoms): 209 s on 16 vCPUs (Intel Xeon).", "a film's r²SCAN+rVV10 relaxation in VASP, with steps from PET-MAD, 3 runs (92 atoms): 556 to 579 s each on 32 vCPUs (AMD EPYC, Intel Xeon).", "relaxations with the learned potential PET-MAD, 2 runs (92 atoms): 34 to 42 s each on 8 vCPUs (AMD EPYC, Intel Xeon).", "a film's single points in VASP, in r²SCAN+rVV10, r²SCAN, PBEsol and the LDA, with Bader's charges by critic2 (92 atoms): 1,041 s on 32 vCPUs (AMD EPYC).", "a film's one-shot HSE06 single point in VASP, after one in r²SCAN+rVV10 (92 atoms): 1,049 s on 32 vCPUs (AMD EPYC).", "a crystal's single points in VASP, in r²SCAN+rVV10, r²SCAN, PBEsol and the LDA, with Bader's charges by critic2, 4 runs (2 to 8 atoms): 71 to 229 s each on 8 vCPUs (AMD EPYC, Intel Xeon).", "a crystal's one-shot HSE06 single point in VASP, after one in r²SCAN+rVV10, 4 runs (2 to 8 atoms): 40 to 82 s each on 8 vCPUs (AMD EPYC).", "a film's single points in VASP, in r²SCAN+rVV10, r²SCAN, PBEsol and the LDA, with Bader's charges by critic2 (20 atoms): 257 s on 16 vCPUs (AMD EPYC).", "a film's one-shot HSE06 single point in VASP, after one in r²SCAN+rVV10 (20 atoms): 141 s on 16 vCPUs (AMD EPYC).", "a film's HSE06 single point in VASP, after one in r²SCAN+rVV10 (20 atoms): 406 s on 32 vCPUs (Intel Xeon).", "a crystal's HSE06 single point in VASP, after one in r²SCAN+rVV10 (2 atoms): 259 s on 16 vCPUs (Intel Xeon).", "a molecule's r²SCAN+rVV10 relaxation in VASP, and its single points in the other functionals (2 atoms): 496 s on 16 vCPUs (AMD EPYC)."]}